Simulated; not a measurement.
{"formula": "YAuAl4Ge2", "space_group": "R-3m", "property": "Mössbauer parameters", "of": {"nucleus": "197Au"}, "method": {"name": "r²SCAN", "program": "dft", "known_error": "Those of linear gold(I) were 11 to 38% too small, and those of square-planar gold(III) up to 1.9 mm/s off, most of all where the measured one is near zero."}, "notes": ["Spin–orbit coupling is left out, which can move the gradients at and beside Au. In our tests it moved some heavy elements' by next to nothing, and Bi's in Bi₂Se₃ by over half.", "The line was fitted to shifts from −1.47 to +2.45 mm/s, so one outside that range may be further off."], "structure": {"cell": {"a": 4.206, "c": 30.967}, "sites": [["Y", "3a", 0, 0, 0], ["Au", "3b", 0, 0, 0.5], ["Al", "6c", 0, 0, 0.1925], ["Al", "6c", 0, 0, 0.4169], ["Ge", "6c", 0, 0, 0.2775]], "relaxed_in": "r²SCAN", "starting_structure": "a guess, made by putting other elements into another crystal's structure, and relaxing or resizing it with learned potentials"}, "values": {"sites": {"Au": {"isomer_shift_mm_per_s": null, "quadrupole_splitting_mm_per_s": 0.82, "Vzz_1e21_V_per_m2": 7.72, "asymmetry": 0, "Vzz_axis": "along c (towards a neighbouring Al)"}}}, "ground_state": {"method": "r²SCAN", "program": "dft", "energy_above_hull_meV_per_atom": 0, "magnetic_order": "none"}, "notes_on_the_results": {"notes": ["The parameters are for atoms at rest. Velocities are for the γ ray of 77.3 keV. The splitting has the sign of eQVzz, for the ground level's tabulated quadrupole moment Q of +547 mb (Stone, IAEA, INDC(NDS)-0833, 2021).", "At Au the isomer shift comes out as +5.66 mm/s.", "By Löwdin's projections in the DFT code, Au's d orbitals hold 9.46 electrons, and dxy + dx²−y² − (dxz + dyz)/2 − dz² is +0.02, with z along the axis of Vzz. These counts move charge from anions to cations, so they compare only between sites with like neighbours, and to about 0.03 electron. A positive imbalance makes Vzz more positive, but uneven p orbitals, which aren't counted, often outweigh it.", "The isomer shift is against a source in Pt, from the density at the nucleus by a straight line that is fitted to the measured shifts of 12 sites. It misses those by nearly a fifth of their range, so the shift isn't given as a value."]}, "run_times": {"this_property": ["r²SCAN single point with electric field gradients (8 atoms, 2,646 k-points): 46 s on 4 vCPUs (Intel Xeon).", "r²SCAN single point with electric field gradients on a coarser k-mesh as a check (8 atoms, 1,350 k-points): 60 s on 4 vCPUs (Intel Xeon).", "r²SCAN single point (8 atoms, 722 k-points): 18 s on 4 vCPUs (AMD EPYC).", "Together these used 8.3 vCPU-minutes."]}}